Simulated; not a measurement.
{"formula": "Ti7Bi3", "space_group": "C2/m", "property": "altermagnetism and spin splitting", "method": {"name": "r²SCAN", "program": "dft", "known_error": "Its classing of a given order agreed with a second analysis for all 137 antiferromagnets in our tests, so it is as sure as the calculated order and structure."}, "notes": ["The values leave out spin–orbit coupling.", "The remaining notes are on the crystal's structure and ground state.", "r²SCAN can give a metal moments that are too large, or that the real one lacks, and can choose the wrong order."], "structure": {"cell": {"a": 16.044, "b": 4.036, "c": 6.28, "beta": 106.8}, "sites": [["Ti", "2a", 0, 0, 0], ["Ti", "4i", 0.1984, 0, 0.6038], ["Ti", "4i", 0.392, 0, 0.197], ["Ti", "4i", 0.4072, 0, 0.698], ["Bi", "2c", 0, 0, 0.5], ["Bi", "4i", 0.1906, 0, 0.1351]], "relaxed_in": "r²SCAN", "starting_structure": "a calculated one from the Alexandria database"}, "values": {"is_altermagnet": false, "largest_spin_moment_within_a_sphere_μB": 0.92}, "ground_state": {"method": "r²SCAN", "program": "dft", "energy_above_hull_meV_per_atom": 88, "magnetic_order": "antiferromagnetic"}, "notes_on_the_results": {"notes": ["In the calculated order, spins are opposed in half of the Ti1–Ti4 pairs at 2.87 Å and in all of the Ti3–Ti4 pairs at 3.09 Å. An element's sites are numbered as they come in the structure. The real crystal's pattern can be another.", "It isn't an altermagnet, since a translation takes one spin's atoms to the other's, which makes the two spins' bands the same at every k-point. None of the orders that were searched is one."]}}